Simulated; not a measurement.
{"formula": "Y5GeSi2", "space_group": "I4/mcm", "property": "a calculation that gave no result", "of": {"calculation": "magnetocrystalline anisotropy", "settings": {"functional": "r2SCAN", "self-consistent": false}}, "method": {"name": "magnetocrystalline anisotropy, for the crystal as relaxed in r²SCAN", "program": "dft"}, "caution": "The crystal's structure or ground state is in some doubt; see the notes after the results.", "structure": {"cell": {"a": 7.596, "c": 13.589}, "sites": [["Y", "4c", 0, 0, 0], ["Y", "16l", 0.1686, 0.6686, 0.1437], ["Ge", "4a", 0, 0, 0.25], ["Si", "8h", 0.3715, 0.8715, 0]], "relaxed_in": "r²SCAN", "starting_structure": "a calculated one from the Alexandria database"}, "ground_state": {"method": "r²SCAN", "program": "dft", "energy_above_hull_meV_per_atom": 59, "magnetic_order": "ferromagnetic"}, "notes_on_the_results": {"notes": ["The anisotropy is not settled, since the spins' response to spin–orbit coupling could not be solved.", "The remaining notes are on the crystal's structure and ground state.", "DFT often gives a metal weak moments that the real one lacks, so this one's may not be real."]}, "run_times": {"this_calculation": ["r²SCAN single point with force-theorem magnetic anisotropy, stopped by an error (16 atoms, 5×5×5 k-mesh, spin-polarised): 50 s on 16 vCPUs (AMD EPYC)."]}}